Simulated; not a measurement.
{"formula": "KCuTeSe3", "space_group": "P2_1/m", "property": "optical response and colour of a metal", "method": {"name": "r²SCAN+rVV10", "program": "dft", "known_error": "In our tests on 21 metals, its reflectance near 633 nm missed the measured one by 4 percentage points in the median, but by 19 to 28 in copper, TiN and AuAl₂, and in an earlier test by 38 in VN."}, "notes": ["The spectrum is that of independent particles, without local fields or spin–orbit coupling. The free electrons' damping isn't calculated, but taken as 0.1 eV. The transitions between bands are smeared by 0.1 eV, and their lifetimes, which would smooth peaks and dips, are left out.", "A reflectance is a flat surface's at normal incidence, and the colour is that of its mirror reflection in daylight. They and ε are means over polarisations. The film is free-standing and has that mean ε, and the sunlight is AM1.5G. The sphere is far smaller than the wavelength, and a value for a range is a mean over photon energy. The dip is the lowest clear local minimum from 390 to 750 nm, and its place is only rough.", "The remaining notes are on the crystal's structure and ground state.", "r²SCAN+rVV10 puts Cu's and Ag's filled d levels too high, so such a compound's gap is typically 0.6 to 1.1 eV too narrow, and can close."], "values": {"unscreened_plasma_energy_of_free_electrons_eV": null, "polarisation_of_plasmon_and_onset": "none, as they are those of the mean ε", "lowest_plasmon_eV": null, "interband_onset_eV": 0.65, "reflectance_percent": {"450 nm": 43, "550 nm": 45, "633 nm": 40, "650 nm": 39}, "permittivity_at_633_nm": {"ε1": 16, "ε2": 9.7}, "dip_in_reflectance": {"wavelength_nm": 470, "reflectance_percent": 41}, "interband_ε2": {"0.5 eV": 0.96, "0.75 eV": 1.6, "1 eV": 4.2, "1.25 eV": 3.6, "1.5 eV": 8.3, "2 eV": 11, "3 eV": 13, "5 eV": 4.3}, "colour_CIELAB": {"L*": 72, "a*": -4, "b*": 1, "C*": 4}, "sunlight_absorbed_by_an_opaque_piece_percent": 61, "daylight_through_a_10_nm_film_percent": 29, "width_of_hyperbolic_range_eV": 0.08, "absorption_of_a_small_sphere_in_water_um2_per_um3": {"400 to 700 nm": 9.5, "700 to 1350 nm": 2.0}, "mean_interband_ε2_from_800_to_2500_nm": 3.6}, "structure": {"cell": {"a": 9.023, "b": 4.042, "c": 9.156, "beta": 107.26}, "sites": [["K", "2e", 0.1973, 0.25, 0.2473], ["Cu", "2e", 0.069, 0.25, 0.5759], ["Te", "2e", 0.6721, 0.25, 0.1588], ["Se", "2e", 0.1183, 0.25, 0.8626], ["Se", "2e", 0.5372, 0.25, 0.822], ["Se", "2e", 0.7879, 0.25, 0.4672]], "relaxed_in": "r²SCAN+rVV10", "starting_structure": "a calculated one from the Alexandria database"}, "ground_state": {"method": "r²SCAN+rVV10", "program": "dft", "energy_above_hull_meV_per_atom": 46, "magnetic_order": "none"}, "notes_on_the_results": {"notes": ["In this method it is a semimetal, whose few free carriers depend on how the Fermi level is smeared. Their plasma energy comes out about 1.0 eV (1.6 along b, 0.6 along a and 0.2 perpendicular to the ab plane), which is too rough to count as a value, and the plasmon gets none either.", "Up to 8 eV, the mean ε₂ of the transitions between bands has local peaks of 15 at 2.3 eV and 15 at 3.8 eV. It first reaches 1 at 0.65 eV.", "At 633 nm, by axis, ε is 13 + 4.2i at 22° from a, 16 + 9.5i along b and 18 + 16i at 39° from c. Depending on the polarisation, the reflectance runs from 34 to 46%, a contrast of 12 points.", "The absorption of a small sphere of it in water has no strong, clear peak between 0.5 and 5 eV, but rises to 90 μm² per μm³ by 5 eV. The sphere's plasmon needs ε₁ near −3.5 and a small ε₂.", "From 0.3 eV, the lowest energy that is looked at, to 0.38 eV the crystal is hyperbolic: ε₁ is negative for one polarisation and positive for another, and in both larger in size than ε₂. The loss matters least at 0.30 eV, where ε is −18 + 10i along b and 16 + 0.83i at 35° from c. Its upper end is set by the negative ε₁, and just beyond it ε is −4.3 + 4.9i along b."]}, "run_times": {"this_property": ["r²SCAN+rVV10 single point with independent-particle optics (12 atoms, 180 k-points, 90-point k-mesh for the optics, 181 bands, k·p interpolation between the k-points): 84 s on 16 vCPUs (Intel Xeon)."]}}